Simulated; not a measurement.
{"formula": "InP3", "space_group": "R-3m", "property": "Seebeck coefficient against doping and temperature", "of": {"carriers": "electrons"}, "method": {"name": "Boltzmann equation at a constant relaxation time, on HSE06's bands with spin–orbit coupling, as our own script fitted them to its levels and r²SCAN's", "program": "The DFT code and BoltzTraP2 26.3.1", "known_error": "In our tests on five undoped semimetals at 300 K, it had the wrong sign in two, and missed the measured coefficients by 8 to 79 μV/K, while it gave another, Fe₂VAl, a false gap of about 1 eV. In later tests with the DFT code on ScAs and WSi₂, whose bands overlap by over 1 eV, it had the right signs, and missed their small coefficients by up to 7 μV/K. Our only test on a doped crystal whose bands overlap by over 0.1 eV in r²SCAN was Cu₃SbSe₄, which is really a semiconductor, and there it missed measured coefficients by up to 370 μV/K."}, "notes": ["Each mass is that of one parabolic band with as many electrons and the same conductivity or Seebeck coefficient. Those are of the electrons alone, and count the undoped crystal's own among them.", "The values without an axis are for grains of all orientations side by side.", "While one sign of carrier conducts, the coefficient depends on how the relaxation time changes with energy, and not on its length. The second set of values has scattering in proportion to the density of states, which in doped crystals missed measurements by more, nearly always falling short, and sometimes had the wrong sign. Among undoped semimetals it had the measured sign in CoSi, NbP, NbAs, TaAs and ScAs, but on r²SCAN's bands not in Fe₂VAl.", "Doping only moves the Fermi level in the static crystal's bands, which is crude at 10²¹ per cm³. Phonon drag and polarons are left out, and whether the crystal can be so doped or so heated isn't calculated."], "caution": "Some of these results are doubtful; see the notes after them.", "values": {"net_doping_per_cm3": [1e+18, 1e+19, 1e+20, 1e+21], "seebeck_coefficient_microvolt_per_K": {"300 K": [6, 6, 3, -10], "600 K": [14, 14, 8, -19], "900 K": [19, 19, 11, -28]}, "seebeck_coefficient_with_scattering_by_density_of_states_microvolt_per_K": {"300 K": [-25, -25, -24, -1], "600 K": [-55, -55, -56, -1], "900 K": [-73, -73, -70, -3]}, "seebeck_coefficient_by_axis_microvolt_per_K": {"a": {"300 K": [5, 4, 1, -10], "600 K": [13, 13, 5, -19], "900 K": [19, 18, 9, -27]}, "c": {"300 K": [8, 8, 7, -11], "600 K": [15, 15, 12, -20], "900 K": [20, 19, 14, -30]}}, "conductivity_over_relaxation_time_1e18_per_ohm_m_s": {"300 K": [50, 50, 49, 89], "600 K": [51, 51, 50, 89], "900 K": [54, 54, 53, 89]}, "conductivity_over_relaxation_time_by_axis_1e18_per_ohm_m_s": {"a": {"300 K": [46, 46, 46, 91], "600 K": [48, 48, 48, 91], "900 K": [52, 52, 51, 90]}, "c": {"300 K": [58, 57, 56, 86], "600 K": [58, 57, 56, 87], "900 K": [59, 59, 57, 87]}}, "undoped_seebeck_coefficient_microvolt_per_K": {"300 K": 6, "600 K": 14, "900 K": 19}, "undoped_seebeck_coefficient_with_scattering_by_density_of_states_microvolt_per_K": {"300 K": -25, "600 K": -55, "900 K": -73}, "undoped_seebeck_coefficient_by_axis_microvolt_per_K": {"a": {"300 K": 5, "600 K": 14, "900 K": 19}, "c": {"300 K": 8, "600 K": 15, "900 K": 20}}, "undoped_conductivity_over_relaxation_time_1e18_per_ohm_m_s": {"300 K": 50, "600 K": 52, "900 K": 54}, "undoped_conductivity_over_relaxation_time_by_axis_1e18_per_ohm_m_s": {"a": {"300 K": 46, "600 K": 48, "900 K": 52}, "c": {"300 K": 58, "600 K": 58, "900 K": 59}}, "undoped_carriers_of_each_sign_per_cm3": {"300 K": 2.5e+20, "600 K": 2.7e+20, "900 K": 3e+20}, "fermi_level_above_the_conduction_band_bottom_eV": {"300 K": [0.65, 0.65, 0.68, 1.23], "600 K": [0.67, 0.67, 0.7, 1.23], "900 K": [0.69, 0.7, 0.73, 1.22]}, "conductivity_mass_in_electron_masses": {"300 K": [0.19, 0.19, 0.2, 0.32], "600 K": [0.2, 0.2, 0.21, 0.32], "900 K": [0.21, 0.21, 0.22, 0.32]}, "seebeck_mass_in_electron_masses": {"300 K": [0.18, 0.18, 0.19, 0.34], "600 K": [0.2, 0.2, 0.2, 0.32], "900 K": [0.21, 0.21, 0.22, 0.32]}, "highest_power_factor_over_relaxation_time_1e10_W_per_m_K2_s": {"300 K": 1.0, "600 K": 3.3, "900 K": 7.2}, "doping_at_that_power_factor_per_cm3": {"300 K": 9e+20, "600 K": 1e+21, "900 K": 1e+21}, "seebeck_coefficient_at_that_power_factor_microvolt_per_K": {"300 K": -11, "600 K": -19, "900 K": -28}, "overlap_of_these_bands_eV": 0.84}, "structure": {"cell": {"a": 7.487, "c": 10.077}, "sites": [["In", "6c", 0, 0, 0.2284], ["P", "18h", 0.1488, 0.8512, 0.553]], "relaxed_in": "r²SCAN", "starting_structure": "a measured one from the Crystallography Open Database"}, "ground_state": {"method": "r²SCAN", "program": "dft", "energy_above_hull_meV_per_atom": 44, "magnetic_order": "none"}, "notes_on_the_results": {"notes": ["The bands are r²SCAN's, corrected by a fit to HSE06's own levels at 50 k-points. Near the edges the fit misses a point that is left out of it by about 7 meV, on average.", "The bands have an overlap of 0.84 eV, against an overlap of 0.92 eV in r²SCAN with spin–orbit coupling. A narrow gap or an overlap can change much with the method, and these results with it.", "Within 0.3 eV of their bottom, the conduction bands have minima at a point near k = (0, 0, 0.25) (2 valleys). Here k is in the reciprocal axes of the conventional cell. Valleys with a barrier of under 15 meV between them count as one.", "BoltzTraP2 interpolated the bands from 697 k-points that symmetry leaves distinct, and misses further points in and around the overlap by about 6 meV.", "If the real crystal has a gap, even HSE06 may leave it too narrow or closed, since the structure was relaxed without one, which can move the bonds that set it.", "The undoped crystal's own electrons and holes change the coefficient by 10 μV/K or more up to 10²⁰ per cm³ at 300 K, up to 10²⁰ at 600 K and up to 10²⁰ at 900 K, and the second set's often at heavier doping and lower temperature too. Those values, of which some even have their sign reversed, hang on the overlap, and on giving electrons and holes the same relaxation time.", "The undoped values hang on the overlap, and the coefficient above all on the assumption that electrons and holes have the same relaxation time. At 300, 600 and 900 K the two sets disagree even in its sign, so the bands alone don't settle it.", "The highest power factor is sought among the dopings of 10¹⁷ to 10²¹ per cm³ that give the coefficient the carriers' own sign, and leave the Fermi level within 0.5 eV of the overlap. At 600 and 900 K it is still rising at one of those limits. At 300, 600 and 900 K its coefficient is under 100 μV/K in size, so the carriers' own conduction of heat would leave a poor thermoelectric."]}, "run_times": {"this_property": ["r²SCAN+SOC single point with band energies, 10 runs (8 atoms, 400 k-points): from 8 s (bands at 16 k-points) to 32 s (bands at 205 k-points) on 16 vCPUs (AMD EPYC), summing to 2.6 min.", "Gaussian-process model of a hybrid's correction to the bands, 3 runs: 1 to 2 s each on 4 vCPUs (AMD EPYC), summing to 4 s.", "HSE06+SOC single point with band energies, 2 runs (8 atoms, 50 k-points, light settings): 7.6 min (bands at 18 k-points) and 8.1 min (bands at 22 k-points) on 16 vCPUs (AMD EPYC).", "BoltzTraP2, band interpolation and Boltzmann transport (8 atoms, 7 bands, 697 irreducible k-points): 14 s on 4 vCPUs (AMD EPYC).", "BoltzTraP2, band interpolation and search for valleys (8 atoms, 7 bands, 697 irreducible k-points): 13 s on 4 vCPUs (AMD EPYC).", "Together these used 4.9 vCPU-hours."]}}